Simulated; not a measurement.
{"formula": "Nb3TeI7", "space_group": "P3m1", "property": "point defect", "of": {"defect": "I vacancy", "site": ["I", "3d", 0.5012, 0.4988, 0.2229]}, "method": {"name": "DD-RSH-CAM supercell at one k-point, with the atoms held where r²SCAN+rVV10 left them after a search in PBEsol, and corrected for its size", "program": "VASP 6.6.1, with our DFT code for the band gap and the permittivities, and pydefect 0.10.1 for the correction", "known_error": "Seven anion vacancies' levels were 0.2 eV from measured ones on average."}, "notes": ["Charges from +3 to −1 were calculated, in a supercell of 55 atoms whose images lie 10.3 Å apart. There, at one mean-value k-point, away from Γ, VASP relaxed 15 defect structures with PBEsol, and then, with r²SCAN+rVV10, the best at each charge that the defect held. A relaxation stops, often at its first step in the second functional, once it is predicted to gain under 4 meV more in the first or 8 meV in the second, and that gain is counted. One that runs out of steps may have up to 50 meV left. The size correction (after Kumagai and Oba) uses a static permittivity of 7.4 to 11.0 by axis. Of three sites it is on the one that is lowest at a charge of +1, by 0.48 and 0.99 eV in PBEsol. Its other charges were started only there, and on another site its levels may differ."], "caution": "Some of these results are doubtful; see the notes after them.", "structure": {"cell": {"a": 7.67, "c": 6.949}, "sites": [["Nb", "3d", 0.132, 0.868, 0], ["Te", "1a", 0, 0, 0.2971], ["I", "1b", "1/3", "2/3", 0.7865], ["I", "3d", 0.5012, 0.4988, 0.2229], ["I", "3d", 0.8309, 0.1691, 0.7363]], "relaxed_in": "r²SCAN+rVV10", "starting_structure": "a calculated one from the Materials Project"}, "values": {"host_band_gap_eV": 1.34, "stable_charges": [1, 0], "transition_levels": [{"charges": "+1/0", "above_valence_band_eV": null, "below_conduction_band_eV": null}]}, "ground_state": {"method": "r²SCAN+rVV10", "program": "our DFT code", "energy_above_hull_meV_per_atom": 0, "magnetic_order": "none"}, "notes_on_the_results": {"notes": ["VASP then ran DD-RSH-CAM on three of the defect's structures and on the perfect cell, with the atoms held. Those are the states that were stable in r²SCAN or might become so, and the hybrid hasn't tested any other charge. The valence-band top is the perfect cell's highest level, moved by r²SCAN's step from its k-point to the true top, and the gap of 1.3 eV is DD-RSH-CAM's by our DFT code. These values leave out spin–orbit coupling, which narrows the ground state's gap by 0.07 eV. DD-RSH-CAM's share of exact exchange falls from 100% at short range to 12% at long range, which is the inverse of the crystal's electronic permittivity, and is half way between at 0.4 Å. Where a band edge is made of d levels whose shell isn't full, DD-RSH-CAM's gap can be far too wide: by 1 to 3 eV in the monoxides from MnO to NiO (Liu et al., 2020, J. Phys.: Condens. Matter 32, 015502). In our tests it is 0.7 eV too wide in TiO₂, whose shell is empty, and in LiCoO₂, whose cobalt has no moment, it is 6.5 eV where HSE06 gives 4.2.", "A carrier that is widely spread in r²SCAN isn't shown to be localised in the hybrid. In so small a cell its exchange with itself and the size correction then make its level too deep, so that isn't settled.", "As the Fermi level rises through the gap, the defect's charge goes from +1 to 0. (+1/0) isn't settled, and came out 1.02 eV above the valence-band top and 0.32 eV below the conduction-band bottom. No negative state was found to be stable in the gap (though the crossing (0/−1) lies only 0.20 eV inside the conduction band).", "Counting from the valence-band top, the study from r²SCAN+rVV10's energies, in HSE06's gap of 1.2 eV, has (+1/0) shallow, about 0.13 eV from the conduction-band bottom by a hydrogen-like model.", "At a charge of +1, its 2 nearest Nb (at first 2.93 Å away) move about 0.2 Å outwards. At a charge of 0, with one unpaired electron and 81% of the atoms' spin on three Nb, its 2 nearest Nb (at first 2.93 Å away) move about 0.2 Å outwards.", "The remaining notes are on the crystal's structure and ground state.", "At its size, the gap in r²SCAN+rVV10 is typically 20 to 40% too narrow, by our tests, and can be under half the real one."]}, "run_times": {"this_property": ["Our DFT code, r²SCAN DFPT permittivity and Born charges with their ground state (11 atoms, 150 k-points, further k-points of its own for the field's response): 5 s on one H100 GPU.", "Our DFT code, RPA@r²SCAN dielectric matrix at one q-point with its ground state (11 atoms, 2 k-points, 1,477 empty bands, 150 eV screening cutoff): 49 s on 16 vCPUs (Intel Xeon).", "Our DFT code, DD-RSH-CAM single point (11 atoms, 48 k-points): 2.8 min on 16 vCPUs (Intel Xeon).", "Our DFT code, r²SCAN single point, 2 runs (11 atoms): 13 s (36 k-points) and 23 s (150 k-points) on 4 vCPUs (AMD EPYC).", "Our DFT code, r²SCAN single point with band energies (11 atoms, 80 k-points, bands at 51 k-points): 15 s on 16 vCPUs (AMD EPYC).", "Our DFT code, r²SCAN single point with band energies (11 atoms, 80 k-points, bands at 10 k-points): 17 s on 4 vCPUs (AMD EPYC).", "Our DFT code, HSE06 single point (11 atoms, 48 k-points): 76 s on 16 vCPUs (Intel Xeon).", "Our DFT code, r²SCAN single point with band energies (11 atoms, 80 k-points, bands at 4 k-points): 14 s on 4 vCPUs (Intel Xeon).", "Our DFT code, r²SCAN DFPT Γ-point phonons, permittivity and Born charges with their ground state (11 atoms, 150 k-points, further k-points of its own for the field's response): 2.4 min on 16 vCPUs (Intel Xeon).", "pydefect, finite-size charge corrections, 17 runs: 2 to 3 s each on 4 vCPUs, summing to 38 s.", "Its runs, timed or not, include those on the perfect crystal, and the semilocal search for the defect's structures."]}}